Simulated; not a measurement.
{"formula": "Cu2CdSiSe2S2", "space_group": "C2", "property": "lattice thermal conductivity", "of": {"temperature_K": 300}, "method": {"name": "the phonons' Boltzmann equation with three-phonon, four-phonon and isotope scattering, and wave-like tunnelling between branches, on forces from r²SCAN", "program": "The DFT code, phono3py 4.13 and FourPhonon 1.3, with our own scripts for the force constants", "known_error": "In our test of r²SCAN near 300 K on 44 crystals that are bonded in three dimensions, it lay typically 13% above single crystals' measured values and 50% above polycrystals', and one in ten was off by a factor of 2."}, "notes": ["Se and S are ordered here on sites with like surroundings, over which a real sample may mix them at random. The conductivity is the ordered model's. Scattering by disorder is left out, so the disordered alloy's may be several times lower, above all where it mixes unlike masses.", "The conductivity is a mean over directions, for the perfect lattice as it is at 0 K, whether or not that survives to this temperature.", "The force constants were fitted to the forces in 178 randomly displaced supercells, with Born charges found by perturbation theory with r²SCAN.", "The strongest bonds set the cubic forces' share, which says little of a loosely held atom.", "The carriers' medians are weighted by the heat that each mode carries, and that of the free path needn't be the product of the other two. These medians follow whichever modes still carry the heat, so more scattering can raise them.", "Branches are counted from the lowest at each wavevector.", "The phonons' mesh has 1,210 wavevectors, and a listed mode's share of the heat is that of all its equivalent wavevectors together. The modes nearest Γ also stand for the longer waves that the mesh misses, so their shares, and those of the lowest frequencies, depend on the mesh. The four-phonon rates are sampled at random, so the lifetime and share of a mode that is scattered mostly that way can be far off.", "Tunnelling between branches is in the conductivity, and is left out of the shares of the heat and of the medians.", "The grains' walls are taken to scatter every phonon. The values by axis within one grain have the bulk crystal's tunnelling.", "Wavevectors q are in the reciprocal axes of the conventional cell.", "The remaining notes are on the crystal's structure and ground state.", "r²SCAN puts Cu's and Ag's filled d levels too high, so such a compound's gap is typically 0.6 to 1.1 eV too narrow, and can close."], "values": {"conductivity_W_per_m_K": 3.2, "conductivity_by_axis_W_per_m_K": {"a": 3.0, "b": 3.3, "c": 3.5}, "principal_conductivities_W_per_m_K": [2.9, 3.3, 3.5], "isotopically_pure_conductivity_W_per_m_K": 3.3, "conductivity_in_100_nm_grains_W_per_m_K": 1.5, "conductivity_by_axis_within_one_100_nm_grain_W_per_m_K": {"a": 1.4, "b": 1.6, "c": 1.7}, "frequency_below_which_heat_is_carried_in_100_nm_grains_cm-1": {"50%": 38, "90%": 75}, "percent_of_heat_by_the_lowest_three_branches_in_100_nm_grains": 81, "lattice_thermal_diffusivity_mm2_per_s": 1.8, "isochoric_heat_capacity_MJ_per_m3_K": 1.83, "heat_carriers": {"median_free_path_nm": 120, "median_speed_km_per_s": 2.3, "median_lifetime_ps": 46, "percent_of_heat_capacity_that_carries_half_the_heat": 0.27}, "frequency_below_which_heat_is_carried_cm-1": {"50%": 28, "90%": 56}, "percent_of_heat_by_frequency_cm-1": {"0 to 20": 26, "20 to 30": 31, "30 to 40": 17, "40 to 50": 13, "50 to 60": 5, "60 to 70": 3, "70 to 80": 1, "over 80": 4}, "percent_of_heat_by_branch": {"1": 35, "2": 35, "3": 21, "4": 2, "5": 2, "6": 2, "7 to 24": 3}, "modes_that_carry_the_most_heat": [{"branch": 3, "at": "q = (0, 1/11, 0)", "equivalent_wavevectors": 2, "frequency_cm-1": 25, "speed_km_per_s": 4.5, "lifetime_ps": 92, "percent_of_heat": 4.2}, {"branch": 3, "at": "q = (1/5, 0, 0)", "equivalent_wavevectors": 2, "frequency_cm-1": 27, "speed_km_per_s": 4.1, "lifetime_ps": 80, "percent_of_heat": 3.3}, {"branch": 2, "at": "q = (0, 1/11, 0)", "equivalent_wavevectors": 2, "frequency_cm-1": 15, "speed_km_per_s": 2.6, "lifetime_ps": 210, "percent_of_heat": 3.2}, {"branch": 1, "at": "q = (0, 0, 1/11)", "equivalent_wavevectors": 2, "frequency_cm-1": 13, "speed_km_per_s": 2.5, "lifetime_ps": 200, "percent_of_heat": 3.1}, {"branch": 2, "at": "q = (0, 1/11, 1/11)", "equivalent_wavevectors": 4, "frequency_cm-1": 20, "speed_km_per_s": 2.8, "lifetime_ps": 93, "percent_of_heat": 3.0}, {"branch": 3, "at": "q = (0, 0, 1/11)", "equivalent_wavevectors": 2, "frequency_cm-1": 29, "speed_km_per_s": 4.6, "lifetime_ps": 54, "percent_of_heat": 2.8}, {"branch": 2, "at": "q = (1/5, 1/11, −1/11)", "equivalent_wavevectors": 4, "frequency_cm-1": 20, "speed_km_per_s": 2.6, "lifetime_ps": 99, "percent_of_heat": 2.7}, {"branch": 1, "at": "q = (1/5, 0, −1/11)", "equivalent_wavevectors": 2, "frequency_cm-1": 13, "speed_km_per_s": 2.3, "lifetime_ps": 180, "percent_of_heat": 2.5}], "heat_capacity_weighted_anharmonic_linewidth_percent_of_frequency": 3.4, "cubic_forces_at_classical_thermal_displacements_percent_of_harmonic": 21, "four_phonon_percent_of_heat_carrying_phonons_scattering": 16, "tunnelling_percent_of_conductivity": 3}, "structure": {"cell": {"a": 11.878, "b": 5.59, "c": 5.598, "beta": 117.18}, "sites": [["Cu", "4c", 0.2504, 0, 0.2791], ["Cd", "2a", 0, 0.4972, 0], ["Si", "2b", 0, 0.018, 0.5], ["Se", "4c", 0.1342, 0.7866, 0.8546], ["S", "4c", 0.1269, 0.2277, 0.4059]], "relaxed_in": "r²SCAN", "starting_structure": "a calculated one from the Open Quantum Materials Database"}, "ground_state": {"method": "r²SCAN", "program": "dft", "energy_above_hull_meV_per_atom": 12, "magnetic_order": "none"}, "notes_on_the_results": {"notes": ["The direction of the lowest principal value lies 5° from the normal to b and c.", "The conductivity would be 21% higher without four-phonon scattering, and unchanged in the relaxation-time approximation.", "Our own correction for the longest sound waves, which phono3py's mesh samples poorly, gives 19% of the conductivity.", "Tunnelling isn't calculated again for the mean values without four-phonon scattering, with one isotope of each element and in grains, but is held at 0.10 W/(m K).", "By the fitted force constants, the lowest optical mode at Γ is 54 cm⁻¹, with 41% of its kinetic energy on Cd, 32% on Cu and 19% on Se; and the lowest mode of the waves that double the cell, at q = (1, 0, 1/2), is 45 cm⁻¹, with 63% of its kinetic energy on Cd and 20% on Se.", "A separate calculation of its harmonic spectrum, by frozen waves, found no imaginary mode at its own wavevectors."]}, "run_times": {"this_property": ["Drawing of randomly displaced supercells: 1 s on 4 vCPUs (Intel Xeon).", "r²SCAN single point, 58 runs: from 10 s (40 atoms, 9 k-points) to 30 s (40 atoms, 24 k-points) on 16 vCPUs (AMD EPYC), summing to 16 min.", "r²SCAN single point, 124 runs: from 18 s (24 atoms, 12 k-points) to 55 s (32 atoms, 12 k-points) on 4 vCPUs (AMD EPYC), summing to 64 min.", "r²SCAN DFPT permittivity and Born charges with their ground state (8 atoms, 128 k-points, 726-point k-mesh for the density and further k-points of its own for the field's response): 2.1 min on 16 vCPUs (AMD EPYC).", "phono3py and FourPhonon, phonon Boltzmann transport with three-phonon scattering and randomly sampled four-phonon processes, after a fit of force constants to given forces (8 atoms, 1,210 three-phonon q-points): 5.4 min on 16 vCPUs (AMD EPYC).", "Together these used 10 vCPU-hours."]}}